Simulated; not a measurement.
{"formula": "Ba2ZnBi2", "space_group": "Ibam", "property": "dielectric response", "method": {"name": "r²SCAN perturbation theory for the field, and r²SCAN+rVV10 finite displacements for the vibrations, at 0 K", "program": "dft", "known_error": "In our tests against measurements, in r²SCAN, electronic permittivities were typically 5% off (81 crystals)."}, "notes": ["The remaining notes are on the crystal's structure and ground state.", "Without spin–orbit coupling, the gap in r²SCAN+rVV10 of a compound of Pb, Bi or Po can be far wider than the real one, as it is in PbTe and Bi₂Te₃.", "With spin–orbit coupling a gap in r²SCAN+rVV10 is usually too narrow, so it needn't be nearer the real one than the gap without."], "caution": "Some of these results are doubtful; see the notes after them.", "structure": {"cell": {"a": 7.298, "b": 14.372, "c": 7.096}, "sites": [["Ba", "8j", 0.2071, 0.3647, 0], ["Zn", "4a", 0, 0, 0.25], ["Bi", "8j", 0.2088, 0.1129, 0]], "relaxed_in": "r²SCAN+rVV10", "starting_structure": "a measured one from the Crystallography Open Database"}, "values": {"static_permittivity": null, "electronic_permittivity": null, "ionic_permittivity": null, "refractive_index": null, "principal_refractive_indices": null, "birefringence": null, "reflectance_below_the_gap": null, "electronic_polarisability_Å3_per_formula_unit": null, "static_permittivity_tensor": null, "electronic_permittivity_tensor": null, "born_charges_e": null, "infrared_active_frequencies_cm-1": null, "permittivity_that_each_adds": null, "other_optical_frequencies_cm-1": null, "highest_polar_longitudinal_frequency_cm-1": null}, "ground_state": {"method": "r²SCAN+rVV10", "program": "dft", "energy_above_hull_meV_per_atom": 0, "magnetic_order": "none"}, "notes_on_the_results": {"notes": ["The numbers that follow are only as calculated, and are too unsure to count as results. The response to a field didn't converge with the k-points. The DFT code puts the error of ε∞ at 0.81.", "Electronic permittivity ε∞, with the ions held: 10.93 along a, 11.41 along b and 13.84 along c, with a mean of 12.06. Well below the gap and above the vibrations, the mean gives a refractive index of 3.473, and the birefringence is 0.414.", "Born charges in e, as means over directions: Ba +2.57 (principal values +2.10, +2.68 and +2.92), Zn +1.75 (principal values +1.24, +1.32 and +2.71), Bi −3.44 (principal values −4.03, −3.74 and −2.56).", "Static permittivity, with the ions free and the cell held: 19.2 along a, 17.4 along b and 25.5 along c, with a mean of 20.7. Of the 8.64 that the ions add to the mean permittivity, 3.01 comes from the vibration at 78 cm⁻¹ (kinetic energy 63% Ba and 36% Bi), 1.97 from that at 90 cm⁻¹ (55% Ba and 44% Bi) and 1.32 from that at 96 cm⁻¹ (68% Ba and 31% Bi). The lowest vibration that adds 0.1 or more is at 53 cm⁻¹ (66% Bi and 33% Ba), and adds 0.19. The polar vibrations' mean frequency, weighted by what each adds and taken over inverse squares, is 84 cm⁻¹.", "Optical vibrations at Γ, without the longitudinal shift, run from 45 to 156 cm⁻¹, and number 27. The lowest optical vibration's kinetic energy is 79% Bi and 21% Ba, and the highest one's 78% Zn, 11% Bi and 10% Ba. With the field that a long polar wave brings, the polar vibrations reach 149 cm⁻¹ at most, so the highest frequency is still the 156 of one that isn't polar.", "Spin–orbit coupling closes the gap in r²SCAN+rVV10, so these values, which leave it out, may be far off."]}, "run_times": {"this_property": ["r²SCAN+rVV10 finite-difference Γ-point phonons with their ground state (10 atoms, 120 k-points): 5.0 min on 16 vCPUs (Intel Xeon).", "r²SCAN DFPT permittivity and Born charges with their ground state (10 atoms, 120 k-points, 480-point k-mesh for the field's response in a reduced basis): 4.6 min on 16 vCPUs (AMD EPYC).", "r²SCAN DFPT permittivity and Born charges with their ground state (10 atoms, 432 k-points, 1,728-point k-mesh for the field's response in a reduced basis): 22 min on 32 vCPUs (AMD EPYC).", "Together these used 14 vCPU-hours."]}}